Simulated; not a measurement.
{"material": "amorphous SiO₂ on InP", "family": "amorphous insulators on silicon, germanium and other cubic channels", "design": {"channel": "InP", "host": "Si", "guest": null, "share": 0.4, "nitrogen": 0}, "what": "one periodic stack of amorphous SiO₂ and InP(001), with two interfaces", "formula": "In48O118P40Si53", "method": "A stack is periodic, with two abrupt interfaces on InP(001), and has no native oxide, interlayer, hydrogen or fixed charge. Both of the channel's faces end in In. The insulator has just enough extra anions to take the electrons of the faces' cut bonds. The insulator was melted and quenched between the faces by the learned potential PET-MAD, with every mass set to 25 u, under restraints that keep the channel whole, its back bonds free of anions, the anions apart and the film unpolarised. Then r²SCAN relaxed it for up to about eight steps at one k-point, with the channel's inner planes held, and lined up the two sides by the potentials at their atoms. The insulator's edges are medians over 6 cells of the glass alone, which PET-MAD quenched and r²SCAN relaxed. They are from PBE0 with 1/ε∞ of exact exchange, in one snapshot of PET-MAD's zero-point and 300 K vibrations. The channel's edges are HSE06's at r²SCAN's lattice, with the valence edge raised as spin–orbit coupling raises r²SCAN's. The code is our DFT code, but for the channel's lattice and spin–orbit shift and the glass's ε∞, which are VASP's.", "check_against_measurements": {"summary": "This method failed its check, against internal photoemission from one group on 12 channels and photoemission from seven groups on silicon. Between channels, a change in the insulator's conduction edge over the channel's valence edge was 0.68 eV off (root mean square), where 0.5 was allowed and predicting no change gives 0.70. A change of insulator was 0.69 eV off for electrons, against 0.64, and 0.87 for holes, against 0.92. Without silica, both were about twice as far off as predicting no change. Against internal photoemission, the conduction edges of insulators other than silica lay 0.5 eV too low on silicon, on average, and 0.5 eV too high on germanium. Barriers for holes were 0.7 eV too high on average, and Al₂O₃'s and HfO₂'s on silicon 0.9 to 2.3 eV too high. Nine of the alloy channels weren't compared, SiGe among them. The channel's gap, which the barrier for electrons subtracts, is unchecked, as are the density, the permittivity and the bonds.", "properties": {}}, "caveats": ["The potential feels no long-range field, and it sets where the ions near the interface end up, and so the interface's dipole. Melting eight pairs again in r²SCAN moved their mean barriers by up to 0.7 eV, and the standard errors leave that out.", "A stack has a gap if r²SCAN gives it over 0.3 eV at its one k-point. The others are averaged in, and the mean is unsound if they are the majority.", "By our own rule, a cell is partly crystallised if its cations' strongest Bragg peak is over half a perfect crystal's. Glassy ones have 0.15 to 0.4 of it, and some lie between.", "The hybrid's gaps of these glasses can miss those of real films by about 2 eV either way. Silica's is 9.9 eV against a measured 8.9 (Afanas'ev and Stesmans, 2000)."], "this_stack": {"electron_barrier_ev": 4.078, "hole_barrier_ev": 4.422, "r2scan_gap_at_one_k_point_ev": 1.483}, "mean_of_all_stacks": {"electron_barrier_ev": 4.368, "hole_barrier_ev": 4.132, "percent_with_a_gap": 70.0}, "partly_crystallised": false, "strongest_bragg_peak_of_the_cations": 0.199, "mean_atom_of_the_channel_faces": {"bonds_to_insulator_anions": 2.375, "bonds_to_insulator_cations": 0.125, "bonds_along_the_face": 0.0, "share_with_under_four_bonds": 0.0}, "largest_force_left_ev_angstrom": 0.116, "quench_ps": 13.8, "structure_from_learned_potential": {"lattice_angstrom": [[11.81, 0.0, 0.0], [0.0, 11.81, 0.0], [0.0, 0.0, 33.531]], "sites_fractional": [["In", 0.9978, 0.0098, 0.432], ["In", 0.3001, 0.2587, 0.4507], ["In", 0.0269, 0.5125, 0.4479], ["In", 0.2008, 0.7277, 0.4382], ["In", 0.5426, 0.9634, 0.4358], ["In", 0.7086, 0.2439, 0.4448], ["In", 0.5092, 0.5093, 0.4419], ["In", 0.7463, 0.7419, 0.4262], ["P", 0.1455, 0.3725, 0.4021], ["P", 0.3869, 0.111, 0.4008], ["P", 0.1306, 0.8823, 0.3915], ["P", 0.3734, 0.6345, 0.3997], ["P", 0.6139, 0.3757, 0.3949], ["P", 0.8662, 0.1484, 0.4007], ["P", 0.6318, 0.8625, 0.3805], ["P", 0.885, 0.6052, 0.3955], ["In", 0.0107, 0.2643, 0.3552], ["In", 0.2604, 0.008, 0.3518], ["In", 0.9969, 0.7474, 0.3527], ["In", 0.2511, 0.4998, 0.354], ["In", 0.4926, 0.2427, 0.3525], ["In", 0.7614, 0.0126, 0.3509], ["In", 0.4865, 0.7398, 0.3485], ["In", 0.7493, 0.4951, 0.352], ["P", 0.125, 0.125, 0.3082], ["P", 0.375, 0.375, 0.3082], ["P", 0.125, 0.625, 0.3082], ["P", 0.375, 0.875, 0.3082], ["P", 0.625, 0.125, 0.3082], ["P", 0.875, 0.375, 0.3082], ["P", 0.625, 0.625, 0.3082], ["P", 0.875, 0.875, 0.3082], ["In", 0.0, 0.0, 0.2642], ["In", 0.25, 0.25, 0.2642], ["In", 0.0, 0.5, 0.2642], ["In", 0.25, 0.75, 0.2642], ["In", 0.5, 0.0, 0.2642], ["In", 0.75, 0.25, 0.2642], ["In", 0.5, 0.5, 0.2642], ["In", 0.75, 0.75, 0.2642], ["P", 0.125, 0.375, 0.2201], ["P", 0.375, 0.125, 0.2201], ["P", 0.125, 0.875, 0.2201], ["P", 0.375, 0.625, 0.2201], ["P", 0.625, 0.375, 0.2201], ["P", 0.875, 0.125, 0.2201], ["P", 0.625, 0.875, 0.2201], ["P", 0.875, 0.625, 0.2201], ["In", 0.0, 0.25, 0.1761], ["In", 0.25, 0.0, 0.1761], ["In", 0.0, 0.75, 0.1761], ["In", 0.25, 0.5, 0.1761], ["In", 0.5, 0.25, 0.1761], ["In", 0.75, 0.0, 0.1761], ["In", 0.5, 0.75, 0.1761], ["In", 0.75, 0.5, 0.1761], ["P", 0.125, 0.125, 0.1321], ["P", 0.375, 0.375, 0.1321], ["P", 0.125, 0.625, 0.1321], ["P", 0.375, 0.875, 0.1321], ["P", 0.625, 0.125, 0.1321], ["P", 0.875, 0.375, 0.1321], ["P", 0.625, 0.625, 0.1321], ["P", 0.875, 0.875, 0.1321], ["In", 0.004, 0.9957, 0.0886], ["In", 0.2623, 0.2426, 0.0867], ["In", 0.0064, 0.4953, 0.0873], ["In", 0.2656, 0.7375, 0.0878], ["In", 0.5059, 0.9933, 0.0897], ["In", 0.753, 0.2487, 0.0887], ["In", 0.5091, 0.497, 0.087], ["In", 0.761, 0.7373, 0.0895], ["P", 0.1496, 0.381, 0.0433], ["P", 0.3915, 0.1128, 0.0423], ["P", 0.1313, 0.8605, 0.0485], ["P", 0.4077, 0.6364, 0.0397], ["P", 0.6411, 0.3789, 0.0438], ["P", 0.8807, 0.1252, 0.0461], ["P", 0.6365, 0.8691, 0.0494], ["P", 0.8725, 0.6088, 0.0443], ["In", 0.0069, 0.2591, 0.0068], ["In", 0.2445, 0.9937, 0.0065], ["In", 0.0024, 0.7362, 0.0059], ["In", 0.2786, 0.5096, 0.9998], ["In", 0.5304, 0.2435, 0.0027], ["In", 0.7655, 0.9824, 0.0071], ["In", 0.5352, 0.7771, 0.992], ["In", 0.7823, 0.4691, 0.9906], ["O", 0.9469, 0.054, 0.9338], ["O", 0.4497, 0.6771, 0.7494], ["Si", 0.6998, 0.3738, 0.5352], ["O", 0.2515, 0.8745, 0.9481], ["O", 0.9654, 0.6589, 0.9534], ["O", 0.2282, 0.1117, 0.7124], ["Si", 0.6518, 0.0283, 0.5625], ["O", 0.7761, 0.6227, 0.6614], ["Si", 0.5073, 0.1265, 0.5027], ["O", 0.9303, 0.3588, 0.7915], ["O", 0.1951, 0.5737, 0.4703], ["O", 0.7506, 0.8314, 0.6357], ["Si", 0.6526, 0.609, 0.5121], ["O", 0.8947, 0.6755, 0.599], ["O", 0.0792, 0.2609, 0.8573], ["Si", 0.5181, 0.7059, 0.7904], ["Si", 0.7348, 0.8362, 0.5123], ["O", 0.7775, 0.9377, 0.7764], ["O", 0.6055, 0.8075, 0.7829], ["O", 0.3724, 0.0382, 0.9191], ["O", 0.1208, 0.8233, 0.7043], ["O", 0.142, 0.4454, 0.8932], ["Si", 0.8801, 0.8653, 0.7966], ["O", 0.1814, 0.245, 0.7735], ["O", 0.8354, 0.5357, 0.8288], ["Si", 0.8725, 0.2883, 0.6825], ["Si", 0.4724, 0.7188, 0.6376], ["Si", 0.9255, 0.541, 0.5956], ["Si", 0.6365, 0.4866, 0.7744], ["Si", 0.8828, 0.4876, 0.787], ["O", 0.4415, 0.9983, 0.509], ["Si", 0.4174, 0.8766, 0.8464], ["Si", 0.6542, 0.887, 0.6643], ["O", 0.9459, 0.3996, 0.4831], ["O", 0.9486, 0.8036, 0.6597], ["O", 0.9963, 0.3112, 0.6621], ["O", 0.3729, 0.4411, 0.4739], ["Si", 0.1212, 0.5847, 0.7806], ["O", 0.3779, 0.307, 0.9803], ["O", 0.4153, 0.3288, 0.6144], ["Si", 0.2537, 0.4475, 0.718], ["Si", 0.2795, 0.2041, 0.7426], ["Si", 0.9444, 0.3746, 0.5303], ["O", 0.3361, 0.535, 0.8638], ["O", 0.953, 0.8139, 0.7594], ["O", 0.7722, 0.2083, 0.7996], ["Si", 0.0601, 0.0322, 0.8008], ["O", 0.1916, 0.3737, 0.6212], ["O", 0.3261, 0.9149, 0.5792], ["O", 0.5323, 0.5764, 0.8994], ["O", 0.0362, 0.9288, 0.4849], ["O", 0.5141, 0.9299, 0.963], ["O", 0.1463, 0.8359, 0.6232], ["O", 0.3523, 0.6881, 0.924], ["O", 0.8234, 0.3176, 0.5431], ["Si", 0.6576, 0.9059, 0.7555], ["O", 0.4294, 0.9783, 0.8143], ["Si", 0.8438, 0.7316, 0.6398], ["O", 0.6126, 0.448, 0.6402], ["Si", 0.6563, 0.6059, 0.9201], ["O", 0.6702, 0.2633, 0.8702], ["Si", 0.888, 0.9306, 0.9418], ["O", 0.923, 0.8909, 0.9876], ["O", 0.0357, 0.7064, 0.4646], ["O", 0.9889, 0.5605, 0.7697], ["O", 0.4333, 0.7535, 0.8252], ["O", 0.2912, 0.8891, 0.8677], ["O", 0.2025, 0.4106, 0.5224], ["O", 0.8106, 0.1884, 0.6578], ["O", 0.3006, 0.9668, 0.6557], ["O", 0.0395, 0.2848, 0.5459], ["Si", 0.3995, 0.5711, 0.9043], ["O", 0.558, 0.1618, 0.8139], ["O", 0.2519, 0.1722, 0.6391], ["Si", 0.9609, 0.8186, 0.4745], ["Si", 0.0871, 0.4098, 0.6497], ["Si", 0.2314, 0.734, 0.941], ["Si", 0.7438, 0.4897, 0.6491], ["O", 0.7283, 0.0799, 0.597], ["O", 0.5208, 0.5799, 0.521], ["O", 0.1538, 0.0388, 0.9074], ["O", 0.5608, 0.4914, 0.7334], ["O", 0.798, 0.4039, 0.6816], ["Si", 0.8336, 0.6545, 0.8527], ["O", 0.211, 0.5006, 0.7596], ["O", 0.9558, 0.6516, 0.8739], ["O", 0.5385, 0.8364, 0.6458], ["O", 0.918, 0.3763, 0.9798], ["O", 0.7683, 0.4945, 0.7598], ["Si", 0.1304, 0.3097, 0.8992], ["O", 0.6533, 0.6113, 0.463], ["O", 0.6066, 0.3538, 0.5702], ["O", 0.8296, 0.7645, 0.8235], ["O", 0.4323, 0.7855, 0.5306], ["Si", 0.1707, 0.2364, 0.8215], ["O", 0.6527, 0.3336, 0.4923], ["Si", 0.2654, 0.9611, 0.9077], ["O", 0.0222, 0.5144, 0.6287], ["O", 0.598, 0.2254, 0.6363], ["O", 0.7305, 0.6614, 0.8838], ["O", 0.3538, 0.5257, 0.7014], ["O", 0.477, 0.295, 0.9065], ["O", 0.3095, 0.3217, 0.72], ["O", 0.3571, 0.4726, 0.9369], ["Si", 0.2774, 0.5054, 0.5012], ["O", 0.1769, 0.2077, 0.4896], ["O", 0.121, 0.1035, 0.9832], ["O", 0.5982, 0.1069, 0.4649], ["O", 0.7551, 0.9552, 0.9465], ["O", 0.4841, 0.6584, 0.5935], ["O", 0.5911, 0.1349, 0.5409], ["O", 0.8774, 0.2446, 0.728], ["O", 0.3403, 0.7535, 0.6373], ["O", 0.2539, 0.3472, 0.8332], ["O", 0.8886, 0.8576, 0.4344], ["Si", 0.5031, 0.983, 0.9192], ["Si", 0.2129, 0.068, 0.6672], ["Si", 0.0696, 0.8686, 0.6622], ["O", 0.3881, 0.1479, 0.7644], ["O", 0.1422, 0.5548, 0.8269], ["Si", 0.6977, 0.1325, 0.6401], ["O", 0.0855, 0.009, 0.6635], ["O", 0.673, 0.8545, 0.7109], ["O", 0.1246, 0.948, 0.7694], ["O", 0.0541, 0.2423, 0.9316], ["Si", 0.4711, 0.5822, 0.7147], ["O", 0.1347, 0.7313, 0.9075], ["O", 0.9657, 0.9489, 0.8218], ["Si", 0.1703, 0.2776, 0.5304], ["O", 0.6532, 0.024, 0.665], ["O", 0.8628, 0.7879, 0.5066], ["O", 0.5789, 0.0883, 0.9051], ["O", 0.5907, 0.5929, 0.8015], ["Si", 0.3701, 0.3297, 0.9332], ["O", 0.8123, 0.4702, 0.6077], ["O", 0.7117, 0.492, 0.9367], ["O", 0.1493, 0.7166, 0.7716], ["O", 0.727, 0.5099, 0.5308], ["O", 0.677, 0.7282, 0.5344], ["O", 0.1639, 0.0952, 0.8249], ["O", 0.9823, 0.1368, 0.7842], ["Si", 0.4336, 0.9134, 0.5487], ["O", 0.4216, 0.2232, 0.4938], ["Si", 0.997, 0.7186, 0.9124], ["O", 0.5062, 0.8892, 0.8832], ["Si", 0.4866, 0.0755, 0.7866], ["Si", 0.2802, 0.8689, 0.6226], ["O", 0.9391, 0.8445, 0.9094], ["O", 0.5141, 0.6382, 0.6734], ["O", 0.6214, 0.3726, 0.8008], ["O", 0.7374, 0.9545, 0.5355], ["Si", 0.5552, 0.3413, 0.6149], ["O", 0.6663, 0.8538, 0.4706], ["O", 0.2587, 0.2742, 0.9131], ["Si", 0.4363, 0.6561, 0.5479], ["Si", 0.088, 0.8252, 0.7509], ["Si", 0.0709, 0.1047, 0.938], ["O", 0.1971, 0.6662, 0.9808], ["O", 0.6393, 0.6932, 0.9563], ["Si", 0.8891, 0.2347, 0.7759], ["Si", 0.6576, 0.2531, 0.8217], ["O", 0.6414, 0.2418, 0.9549], ["O", 0.1429, 0.4541, 0.6905], ["O", 0.2575, 0.2354, 0.5652], ["O", 0.318, 0.5942, 0.5364], ["O", 0.965, 0.4971, 0.5526], ["Si", 0.219, 0.4712, 0.8527], ["Si", 0.2848, 0.2775, 0.6102], ["O", 0.572, 0.0138, 0.7552], ["O", 0.547, 0.9438, 0.5741], ["Si", 0.5978, 0.2238, 0.9096]]}, "structure_after_r2scan": {"lattice_angstrom": [[11.81, 0.0, 0.0], [0.0, 11.81, 0.0], [0.0, 0.0, 33.531]], "sites_fractional": [["In", 0.9959, 0.0133, 0.4328], ["In", 0.2869, 0.2612, 0.4508], ["In", 0.0172, 0.5167, 0.4474], ["In", 0.1983, 0.7308, 0.4389], ["In", 0.5399, 0.9734, 0.4317], ["In", 0.6976, 0.253, 0.4463], ["In", 0.5093, 0.4978, 0.4478], ["In", 0.7409, 0.7481, 0.426], ["P", 0.1399, 0.376, 0.4028], ["P", 0.3795, 0.1127, 0.401], ["P", 0.1274, 0.8844, 0.3918], ["P", 0.3742, 0.6325, 0.4028], ["P", 0.6085, 0.3782, 0.3941], ["P", 0.8621, 0.1525, 0.4028], ["P", 0.6297, 0.8656, 0.3782], ["P", 0.8796, 0.6083, 0.3955], ["In", 0.0091, 0.2636, 0.3556], ["In", 0.2583, 0.0059, 0.3512], ["In", 0.9955, 0.7471, 0.3528], ["In", 0.2527, 0.5014, 0.3552], ["In", 0.4907, 0.2411, 0.3525], ["In", 0.7642, 0.0151, 0.3514], ["In", 0.4828, 0.7361, 0.3494], ["In", 0.7478, 0.4948, 0.3519], ["P", 0.125, 0.125, 0.3082], ["P", 0.375, 0.375, 0.3082], ["P", 0.125, 0.625, 0.3082], ["P", 0.375, 0.875, 0.3082], ["P", 0.625, 0.125, 0.3082], ["P", 0.875, 0.375, 0.3082], ["P", 0.625, 0.625, 0.3082], ["P", 0.875, 0.875, 0.3082], ["In", 0.0, 0.0, 0.2642], ["In", 0.25, 0.25, 0.2642], ["In", 0.0, 0.5, 0.2642], ["In", 0.25, 0.75, 0.2642], ["In", 0.5, 0.0, 0.2642], ["In", 0.75, 0.25, 0.2642], ["In", 0.5, 0.5, 0.2642], ["In", 0.75, 0.75, 0.2642], ["P", 0.125, 0.375, 0.2201], ["P", 0.375, 0.125, 0.2201], ["P", 0.125, 0.875, 0.2201], ["P", 0.375, 0.625, 0.2201], ["P", 0.625, 0.375, 0.2201], ["P", 0.875, 0.125, 0.2201], ["P", 0.625, 0.875, 0.2201], ["P", 0.875, 0.625, 0.2201], ["In", 0.0, 0.25, 0.1761], ["In", 0.25, 0.0, 0.1761], ["In", 0.0, 0.75, 0.1761], ["In", 0.25, 0.5, 0.1761], ["In", 0.5, 0.25, 0.1761], ["In", 0.75, 0.0, 0.1761], ["In", 0.5, 0.75, 0.1761], ["In", 0.75, 0.5, 0.1761], ["P", 0.125, 0.125, 0.1321], ["P", 0.375, 0.375, 0.1321], ["P", 0.125, 0.625, 0.1321], ["P", 0.375, 0.875, 0.1321], ["P", 0.625, 0.125, 0.1321], ["P", 0.875, 0.375, 0.1321], ["P", 0.625, 0.625, 0.1321], ["P", 0.875, 0.875, 0.1321], ["In", 0.0034, 0.9999, 0.0874], ["In", 0.2584, 0.2449, 0.0866], ["In", 0.0044, 0.4949, 0.088], ["In", 0.2574, 0.745, 0.0873], ["In", 0.4972, 0.001, 0.0902], ["In", 0.7419, 0.2604, 0.0878], ["In", 0.507, 0.4983, 0.0857], ["In", 0.7546, 0.7431, 0.0902], ["P", 0.1377, 0.3772, 0.0427], ["P", 0.3896, 0.1225, 0.0413], ["P", 0.1337, 0.873, 0.0451], ["P", 0.3938, 0.6379, 0.0389], ["P", 0.6456, 0.3974, 0.0403], ["P", 0.8759, 0.1361, 0.046], ["P", 0.6219, 0.8693, 0.0504], ["P", 0.8682, 0.6125, 0.0467], ["In", 0.986, 0.2738, 0.0027], ["In", 0.2549, 0.0007, 0.0001], ["In", 0.9957, 0.7425, 0.0091], ["In", 0.2545, 0.5153, 0.0013], ["In", 0.5195, 0.2659, 0.0031], ["In", 0.7522, 0.992, 0.0131], ["In", 0.5124, 0.7838, 0.994], ["In", 0.8096, 0.5223, 0.9788], ["O", 0.917, 0.05, 0.9401], ["O", 0.414, 0.678, 0.7488], ["Si", 0.6708, 0.3861, 0.534], ["O", 0.2087, 0.8693, 0.9434], ["O", 0.9231, 0.6611, 0.9569], ["O", 0.188, 0.1174, 0.7107], ["Si", 0.6377, 0.0308, 0.562], ["O", 0.7453, 0.6236, 0.6593], ["Si", 0.4916, 0.1264, 0.5028], ["O", 0.8927, 0.3585, 0.7938], ["O", 0.1869, 0.5753, 0.4695], ["O", 0.7203, 0.8329, 0.6352], ["Si", 0.6396, 0.6222, 0.5123], ["O", 0.8613, 0.6738, 0.5966], ["O", 0.0441, 0.2551, 0.8589], ["Si", 0.4832, 0.707, 0.7896], ["Si", 0.7249, 0.845, 0.5111], ["O", 0.7404, 0.9406, 0.7766], ["O", 0.5697, 0.8088, 0.7817], ["O", 0.3237, 0.038, 0.9179], ["O", 0.0864, 0.8243, 0.7027], ["O", 0.1035, 0.4419, 0.8929], ["Si", 0.8444, 0.8663, 0.7948], ["O", 0.1401, 0.2445, 0.7733], ["O", 0.7954, 0.5361, 0.8285], ["Si", 0.8417, 0.2925, 0.6829], ["Si", 0.4455, 0.7189, 0.6371], ["Si", 0.8956, 0.54, 0.5941], ["Si", 0.5998, 0.4862, 0.7741], ["Si", 0.8454, 0.4867, 0.7874], ["O", 0.4246, 0.0013, 0.5105], ["Si", 0.379, 0.8765, 0.8455], ["Si", 0.6241, 0.8896, 0.6636], ["O", 0.9209, 0.4058, 0.48], ["O", 0.9207, 0.8036, 0.6555], ["O", 0.9641, 0.3149, 0.6616], ["O", 0.3602, 0.4379, 0.4752], ["Si", 0.0835, 0.5866, 0.7808], ["O", 0.3568, 0.3067, 0.9808], ["O", 0.386, 0.3301, 0.613], ["Si", 0.2177, 0.4513, 0.7181], ["Si", 0.239, 0.2059, 0.7423], ["Si", 0.9169, 0.3771, 0.5269], ["O", 0.3002, 0.5281, 0.8632], ["O", 0.9145, 0.8186, 0.7563], ["O", 0.7319, 0.209, 0.7973], ["Si", 0.0237, 0.0315, 0.8], ["O", 0.162, 0.3727, 0.6223], ["O", 0.3108, 0.9228, 0.5812], ["O", 0.4957, 0.5666, 0.9012], ["O", 0.0304, 0.9288, 0.4853], ["O", 0.4511, 0.9296, 0.9649], ["O", 0.1219, 0.838, 0.6216], ["O", 0.3119, 0.6843, 0.9206], ["O", 0.7927, 0.3214, 0.5379], ["Si", 0.6218, 0.9085, 0.7549], ["O", 0.3931, 0.9776, 0.8134], ["Si", 0.8132, 0.7322, 0.6375], ["O", 0.5829, 0.4491, 0.6386], ["Si", 0.6185, 0.6151, 0.9175], ["O", 0.6314, 0.2569, 0.8686], ["Si", 0.855, 0.9278, 0.9465], ["O", 0.8963, 0.8847, 0.9911], ["O", 0.0277, 0.7082, 0.4645], ["O", 0.9517, 0.5592, 0.7702], ["O", 0.3993, 0.7533, 0.8248], ["O", 0.2499, 0.8876, 0.8642], ["O", 0.1787, 0.4115, 0.5195], ["O", 0.7786, 0.1909, 0.6598], ["O", 0.2703, 0.9661, 0.6574], ["O", 0.0117, 0.286, 0.5415], ["Si", 0.3622, 0.5659, 0.9038], ["O", 0.5173, 0.1629, 0.8121], ["O", 0.2257, 0.17, 0.6372], ["Si", 0.9534, 0.8205, 0.4741], ["Si", 0.0559, 0.4126, 0.6492], ["Si", 0.193, 0.73, 0.9386], ["Si", 0.714, 0.49, 0.6478], ["O", 0.7113, 0.0819, 0.5975], ["O", 0.5053, 0.5945, 0.518], ["O", 0.1081, 0.034, 0.9029], ["O", 0.5248, 0.491, 0.7331], ["O", 0.766, 0.4071, 0.6817], ["Si", 0.7898, 0.656, 0.8513], ["O", 0.175, 0.5048, 0.7596], ["O", 0.9034, 0.6473, 0.8776], ["O", 0.5082, 0.8379, 0.6459], ["O", 0.9337, 0.4103, 0.9748], ["O", 0.732, 0.4914, 0.7597], ["Si", 0.0941, 0.3066, 0.9008], ["O", 0.6511, 0.6178, 0.4639], ["O", 0.5764, 0.3594, 0.568], ["O", 0.7984, 0.7625, 0.8211], ["O", 0.4076, 0.7892, 0.532], ["Si", 0.1317, 0.2344, 0.8216], ["O", 0.6227, 0.3603, 0.4892], ["Si", 0.2199, 0.9572, 0.9043], ["O", 0.9936, 0.5167, 0.6271], ["O", 0.5708, 0.2265, 0.6328], ["O", 0.678, 0.6701, 0.8779], ["O", 0.3191, 0.527, 0.701], ["O", 0.4391, 0.2941, 0.9052], ["O", 0.271, 0.3247, 0.7209], ["O", 0.3191, 0.471, 0.9373], ["Si", 0.2631, 0.5035, 0.501], ["O", 0.1578, 0.2068, 0.4877], ["O", 0.1135, 0.0944, 0.9803], ["O", 0.5865, 0.1131, 0.4656], ["O", 0.7235, 0.956, 0.9532], ["O", 0.4649, 0.6594, 0.5932], ["O", 0.5766, 0.1378, 0.5407], ["O", 0.85, 0.2505, 0.7285], ["O", 0.3135, 0.7532, 0.6358], ["O", 0.2142, 0.3452, 0.8326], ["O", 0.8838, 0.8617, 0.4337], ["Si", 0.4543, 0.984, 0.9204], ["Si", 0.1815, 0.0691, 0.6659], ["Si", 0.0407, 0.8694, 0.6595], ["O", 0.3468, 0.1459, 0.7634], ["O", 0.1054, 0.5558, 0.8272], ["Si", 0.6701, 0.1347, 0.6393], ["O", 0.0548, 0.0099, 0.6608], ["O", 0.6425, 0.859, 0.7103], ["O", 0.0868, 0.9503, 0.7674], ["O", 0.0197, 0.2355, 0.9333], ["Si", 0.4365, 0.583, 0.7144], ["O", 0.0895, 0.7194, 0.9078], ["O", 0.9316, 0.9457, 0.8208], ["Si", 0.1443, 0.2789, 0.5278], ["O", 0.6213, 0.0265, 0.6633], ["O", 0.8508, 0.7922, 0.5051], ["O", 0.5345, 0.0878, 0.9087], ["O", 0.5559, 0.5942, 0.8007], ["Si", 0.3368, 0.3284, 0.9344], ["O", 0.7857, 0.4655, 0.6074], ["O", 0.6934, 0.5137, 0.9351], ["O", 0.1082, 0.7189, 0.7712], ["O", 0.7034, 0.521, 0.5347], ["O", 0.6625, 0.7414, 0.5344], ["O", 0.1284, 0.0934, 0.8238], ["O", 0.9432, 0.1367, 0.7855], ["Si", 0.4166, 0.9171, 0.5498], ["O", 0.405, 0.2229, 0.4945], ["Si", 0.9527, 0.716, 0.9142], ["O", 0.4619, 0.8917, 0.884], ["Si", 0.447, 0.0751, 0.7852], ["Si", 0.2561, 0.8715, 0.6226], ["O", 0.8999, 0.8434, 0.9122], ["O", 0.4828, 0.638, 0.6734], ["O", 0.5818, 0.3733, 0.8007], ["O", 0.7274, 0.9621, 0.5351], ["Si", 0.5258, 0.3434, 0.6128], ["O", 0.6581, 0.8638, 0.4694], ["O", 0.2222, 0.2747, 0.9158], ["Si", 0.4172, 0.659, 0.5476], ["Si", 0.0505, 0.8272, 0.749], ["Si", 0.0429, 0.0973, 0.9393], ["O", 0.1644, 0.6668, 0.9801], ["O", 0.5987, 0.7103, 0.9506], ["Si", 0.8527, 0.236, 0.7763], ["Si", 0.6179, 0.2522, 0.8203], ["O", 0.614, 0.2507, 0.9517], ["O", 0.1079, 0.4595, 0.6903], ["O", 0.2263, 0.2391, 0.5644], ["O", 0.3038, 0.5878, 0.5374], ["O", 0.9366, 0.496, 0.5513], ["Si", 0.1803, 0.4686, 0.8526], ["Si", 0.2551, 0.2784, 0.6094], ["O", 0.5338, 0.0145, 0.754], ["O", 0.5343, 0.9442, 0.5735], ["Si", 0.5602, 0.2238, 0.909]]}, "definitions": "The barrier for holes is the channel's valence edge less the insulator's, and that for electrons is the insulator's conduction edge less the channel's. By our own rule, the glass's valence edge passes over one filled level for every 20 anions, which in oxides usually puts it 0.2 to 0.7 eV under the highest, and with nitrogen can put it further. Its conduction edge passes over up to as many empty levels that are spread over fewer than ten atoms.", "run_times": ["r²SCAN and HSE06 on the channel's crystal in our DFT code (8 atoms): 28 s on 16 vCPUs (AMD EPYC).", "melt, quench and vibrations of the glass with PET-MAD, 6 runs (117 atoms): 2,438 to 2,602 s each on 4 vCPUs (AMD EPYC).", "r²SCAN relaxation of the glass in our DFT code, 6 runs (117 atoms): 114 to 294 s each on 16 vCPUs (AMD EPYC, Intel Xeon).", "levels of the glass in our DFT code, once with HSE06 and twice with dielectric-dependent PBE0, 6 runs (117 atoms): 205 to 374 s each on 16 vCPUs (AMD EPYC, Intel Xeon).", "melt and quench of the insulator on the channel with PET-MAD, 10 runs (259 atoms): 637 to 1,427 s each on 16 vCPUs (AMD EPYC, Intel Xeon).", "r²SCAN relaxation of the stack in our DFT code, 10 runs (259 atoms): 169 to 756 s each on 16 vCPUs (AMD EPYC, Intel Xeon)."]}